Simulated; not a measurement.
{"formula": "Ba2TiIrO6", "space_group": "Fm-3m", "property": "magnetic ground state among collinear orders", "method": {"name": "r²SCAN", "program": "The DFT code, and the DFT code for spin–orbit coupling, in r²SCAN's locally collinear form", "known_error": "On oxides and halides that come out as metals without a U in our tests, it told rightly whether a magnet has a net moment or is an antiferromagnet in 25 of 44, and gave moments to 32 of 38 that have no magnetic order. Its competing phases and elements may have used any of our builds. Put on one zero, their energies agreed within 0.13 meV per atom in nine of ten, but about one magnetic run in fifty ended in another state."}, "notes": ["The moments are spins alone, and a site's is that within a sphere whose radius is about 0.4 of its atom's shortest bond. That holds only a third to three quarters of a 4d or 5d ion's spin.", "The values with spin–orbit coupling rest on a further run, with no atom moved and the spins started along c. All the others leave it out.", "Without a U, r²SCAN can turn an insulating oxide or halide with moments into a metal.", "The magnetic orders were compared without spin–orbit coupling, which is strong on Ir, and can change which is lowest.", "r²SCAN can give a metal moments that are too large, or that the real one lacks, and can choose the wrong order."], "caution": "Some of these results are doubtful; see the notes after them.", "values": {"magnetic_order": "ferromagnetic", "kind_of_order_is_decided_in_this_method": true, "net_moment_μB_per_formula_unit": 1.0, "magnetisation_T": 0.091, "site_moments_μB": {"Ti": -0.05, "Ir": 0.44, "O": 0.08}, "spin_polarisation_at_fermi_level_percent": -97, "whole_band_gap_of_the_insulating_spin_eV": 1.75, "with_spin_orbit": {"sizes_of_spin_moments_μB": {"Ir": 0.22}, "net_spin_moment_μB_per_formula_unit": 0.48}, "without_it_on_the_same_k_points": {"sizes_of_spin_moments_μB": {"Ir": 0.44}, "net_spin_moment_μB_per_formula_unit": 1.0}, "list_of_orders": [{"order": "parallel spins", "energy_meV_per_magnetic_atom": 0}, {"order": "spins opposed in 1/4 of the Ir–Ir pairs at 5.66 Å", "energy_meV_per_magnetic_atom": 16.2}, {"order": "spins opposed in half of the Ir–Ir pairs at 5.66 Å (0.3 μB on Ir)", "energy_meV_per_magnetic_atom": 29}, {"order": "spins opposed in 2/3 of the Ir–Ir pairs at 5.66 Å (0.2 μB on Ir)", "energy_meV_per_magnetic_atom": 34}]}, "structure": {"cell": {"a": 8.003}, "sites": [["Ba", "8c", 0.25, 0.25, 0.25], ["Ti", "4a", 0, 0, 0], ["Ir", "4b", 0.5, 0.5, 0.5], ["O", "24e", 0.2475, 0, 0]], "relaxed_in": "r²SCAN", "starting_structure": "a calculated one from the Alexandria database"}, "ground_state": {"method": "r²SCAN", "program": "The DFT code, and the DFT code for spin–orbit coupling, in r²SCAN's locally collinear form", "energy_above_hull_meV_per_atom": 10}, "notes_on_the_results": {"notes": ["By their coarse meshes of k-points, the list's energies can be several meV off.", "The polarisation is averaged over about 0.1 eV, and is negative since it favours the minority spin.", "This is the lowest state found from 15 collinear starts. The list's distances and energies, per Ir, are from rougher runs with fewer k-points, on the structure relaxed from parallel spins. With the full k-points, and relaxed only where that promised a gain, the best other state of short period (spins opposed in half of the pairs at 5.66 Å) lies 23 meV per Ir higher. An order that turns over less often, as with two layers up and two down, or unevenly, as with one spin in four, lies closer to parallel spins, at +15.8 meV per Ir with the full k-points, but isn't counted as the best other state. The list leaves out the state without moments, which lies at +37.", "The Ir ions lie on a symmetry axis and, by a rough count from the net moment, may have their d level partly filled. Uniform strains that split it led to no clearly lower state, but no run started from a Jahn–Teller distortion that alternates from ion to ion. So r²SCAN could have missed a gap that needs such a distortion, or an order of the orbitals or charges.", "It is a half-metal, with its gap in the majority spin.", "The run with the coupling was started afresh, and also from larger moments. The starts ended within 0.1 meV per atom of each other, and the first is given.", "With spin–orbit coupling, Ir's spin density can point many ways within each atom, and r²SCAN has no unique form for that. The run with it takes the locally collinear form, which follows the spin's direction at each point. The gap and Ir's spin can depend strongly on that choice, and on the code. The projected form, which is the DFT code's default and takes only the spin along one axis, tends to give narrower gaps, and the multicollinear form wider ones. None is known to be the most accurate.", "The integral of the spin density's size, whatever its direction, is 0.72 μB per formula unit with the coupling and 1.20 without it."]}}